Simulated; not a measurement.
{"formula": "BaSrAl4O8", "space_group": "P-31m", "property": "band gap", "method": {"name": "HSE06, without phonons or spin–orbit coupling, but for the values that name the coupling", "program": "dft"}, "structure": {"cell": {"a": 5.27, "c": 7.903}, "sites": [["Ba", "1a", 0, 0, 0], ["Sr", "1b", 0, 0, 0.5], ["Al", "4h", "1/3", "2/3", 0.2212], ["O", "2c", "1/3", "2/3", 0], ["O", "6k", 0.3629, 0, 0.2871]], "relaxed_in": "r²SCAN", "starting_structure": "a calculated one from the Open Quantum Materials Database"}, "values": {"band_gap_eV": 6.19, "gap_type": "direct", "valence_top_at": "Γ", "conduction_bottom_at": "Γ", "least_direct_gap_eV": 6.19, "band_gap_with_spin_orbit_eV": 6.17}, "ground_state": {"method": "r²SCAN", "program": "dft", "energy_above_hull_meV_per_atom": 10, "band_gap_eV": 5.22, "magnetic_order": "none"}, "notes_on_the_results": {"notes": ["The gap with spin–orbit coupling is HSE06's, less the 0.02 eV that the coupling takes from the gap in r²SCAN on this structure.", "The remaining notes are on the crystal's structure and ground state.", "The crystal lies 10 meV per atom above another structure of this formula, one from OQMD in space group Imm2."], "on_the_method": {"known_error": "In our tests on 19 crystals other than halides to which it gave over 6 eV, HSE06 missed the measured gap, mostly an edge of absorption, by 0.65 eV on average, and was usually too narrow."}}, "run_times": {"this_property": ["HSE06 single point with band energies (14 atoms, 24 k-points, bands at 2 k-points): 13 s on 16 vCPUs (AMD EPYC).", "r²SCAN+SOC single point with band energies (14 atoms, 48 k-points, with a search for the band edges over many further k-points): 13 s on 16 vCPUs (AMD EPYC).", "Together these used 6.9 vCPU-minutes.", "Of these, the runs added for a study of the band edges with spin–orbit coupling (methods run: r²SCAN+SOC) used 3.5 vCPU-minutes.", "A calculation may also rest on runs that weren't added for it."]}}